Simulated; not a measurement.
{"property": "core-level binding energies and their shifts (XPS)", "surface": "hydroxylated bixbyite Y₂O₃(111), with 3.1 bridging OH per nm²", "species": "What this step leaves on the surface.", "step": "First ligand exchange, on hydroxylated bixbyite Y₂O₃(111), with 3.1 bridging OH per nm²: InMe₃ binds at O–H and loses Me as CH₄", "equation": "O–H* + InMe₃ → O–InMe₂* + CH₄", "notation": "A star marks what is bound to the surface. Me is methyl.", "molecules": ["InMe₃, trimethylindium (TMIn)", "CH₄, methane"], "structure_from": "r²SCAN+rVV10 in our DFT code relaxed it, after a search with a learned potential. In that functional the step's energy is -1.70 eV, where a negative one is downhill. That doesn't show that the step occurs, and the product may have lower forms.", "series": ["Core levels after a step on several surfaces: InMe₃ binds at X–H and loses Me as CH₄, changing the surface", "Core levels after a step on hydroxylated bixbyite Y₂O₃(111), with 3.1 bridging OH per nm²: MMe₃ binds at O–H and loses Me as CH₄, changing the central atom M"], "slab": "The slab was cut from the bulk crystal, with 3 trilayers, of which the lowest is held. Water was split on it, at places that were sought with the learned potential PET-MAD and ranked in r²SCAN+rVV10. Its back has the same ending, which is held too. Here its cell has 78 O, 48 Y, 17 H, In and 2 C in all, on 1.94 nm², which makes 0.52 of the added species per nm².", "definition": "A binding energy is the energy that takes one electron out of that atom's core shell, with the other electrons relaxed and the nuclei held, as in the main line of an X-ray photoelectron spectrum (XPS). It counts from the clean face's vacuum level, with the substrate's own lines held where they are on the clean face, as spectra are aligned in practice. A measured spectrum counts from the sample's Fermi level, and so lies several eV lower, so it's the distances between the lines here, the substrate's included, that compare with one. A shift is this line less the other, so that a positive one is a higher binding energy. Its initial-state part is the change in the depth of the shell's Kohn–Sham level without a hole, and its final-state part is the rest, which is negative where the hole is better screened. Satellites, multiplets and vibrations are left out.", "method": "Plane-wave PAW DFT in VASP 6.6.1, in r²SCAN, HSE06 and PBEsol, all on that one structure, with a cutoff of 450 eV, real-space projectors, Gaussian smearing of 0.05 eV, the Γ point, and the Coulomb kernel cut off across the vacuum. The PAW files are O, Y_sv, H, In_d and C. Each energy is the difference of two self-consistent total energies, with and without the hole (ΔSCF). The hole is spherical and has no spin, and the rest of the core is frozen. The runs have no spin. The electron leaves the slab. Our own classical correction turns the thin slab, with a hole in every cell, into a thick solid with one hole. It treats the hole as a charge in a layered dielectric (after Komsa and Pasquarello, Phys. Rev. Lett. 110, 095505, 2013), whose permittivity is the slab's own answer to a field in r²SCAN. With a hole the bands' fillings are held, with few or no empty bands, so VASP's warnings of too few bands and of their order are expected. The energy is minimised until a step gains under 3 meV, or for at most 16 steps (twice, if those still gain over 30), in PBEsol from the ground state's orbitals, and then in each other functional from the last one's. That aims at the state which grows out of the ground state, though where the hole pulls an empty level down, electrons can drift into it. Charges are Bader's, from critic2, and count the hole's own. They're only a rough guide to a shift, since a hole makes its atom's basin swell, and the border between two atoms of one element moves easily. So a species' gain of Bader electrons overstates what the hole draws from the slab, most of all where its atom is bonded to the surface. A bond here is a distance within about 0.4 Å of the sum of two covalent radii.", "scale": "The calculation gives only differences, so each functional is made to match one measured line of each element, which no shift depends on: In 3d5/2 at 443.9 eV from the Fermi level in indium (as given by the X-Ray Data Booklet), with HSE06 made to match r²SCAN on InMe3 gas instead; C 1s at 290.84 eV in CH4 gas (as given by Wang and Chong, 2025); O 1s at 539.9 eV in H2O gas (as given by Ozaki et al., 2016); Y 3d5/2 at 155.8 eV from the Fermi level in yttrium (as given by the X-Ray Data Booklet), with HSE06 made to match r²SCAN on YCp3 gas instead. ", "known_errors": "Our lab check was on OH, water and small molecules on oxides, half of them on TiO₂. r²SCAN missed 14 measured shifts between two lines of one element in one sample by 0.30 eV on average, or 11% of their mean size (HSE06 by 0.31 eV and PBEsol by 0.29 eV), and by 1.1 at most, and had the right sign in 14 of the 14 of 0.2 eV or more. It missed 4 distances between lines of unlike elements by 0.34 eV on average, or 0.16% (HSE06 by 0.26 eV and PBEsol by 0.53 eV), and by 0.5 at most. That met our own marks. It had no case like this one, with such a species on this sort of substrate, so these values' errors may be larger. The scale of In and Y is set in a metallic crystal, and carries over to other materials less well. On such scales r²SCAN's binding energies of gases were off from measurements by -0.1 to +0.1 eV for Sn, -1.2 to -0.3 eV for Ti, -1.1 to -0.3 eV for Cr, +0.3 to +0.4 eV for Fe and +0.2 to +0.9 eV for Co (at most 0.3%), and no other element was tested. A distance between such a line and another element's has that error too, and shifts between like compounds should be surer. On the molecules by which we chose the PAW files, r²SCAN's shifts differed on average from those of all-electron PySCF, whose whole core relaxes, by 0.04 eV for In (2%; 3 molecules; 0.08 eV in the final-state part alone), 0.05 eV for C (1%; 10 molecules; 0.03 eV in the final-state part alone), 0.03 eV for O (2%; 8 molecules; 0.05 eV in the final-state part alone) and 0.01 eV for Y (1%; 3 molecules; 0.03 eV in the final-state part alone). In tests on a few insulators and semiconductors, a line moved by 0.03 eV on average and 0.16 at most with the holes twice as far apart, at the same coverage (21 holes, in PBEsol); by 0.03 eV on average and 0.10 at most with a thicker slab (9 holes, in PBEsol); by 0.01 eV on average and 0.08 at most with a finer k-mesh (15 holes, in PBEsol); by 0.03 eV on average and 0.13 at most with a cutoff of 600 eV and exact projectors (9 holes, in r²SCAN). Between our thin slabs of one compound, the distance of the substrate's own lines from each other varies by up to about 0.4 eV (0.7 in SrTiO₃). No shift of a surface species from a free molecule was checked against measurements, and such a one also has the error of the face's vacuum level. The lines are for this coverage, and include the field of the species in the other cells. In three PBEsol tests outside metals, a quarter of the coverage moved a line by 0.14 to 0.37 eV, or 14 to 27% of the species' change to the vacuum level. A line also depends on its structure: bonds 0.02 Å shorter moved one molecule's Hf 4f by 0.22 eV.", "substrate": {"about": "Its own lines are of a hole on one atom near the clean slab's middle, which is only 4 Å under its outermost atoms, moved by their initial-state shifts to the mean of that element's atoms there.", "binding_energy_eV": {"Y 3d5/2": {"r²SCAN": 159.92, "HSE06": 160.01, "PBEsol": 159.85}, "O 1s": {"r²SCAN": 532.89, "HSE06": 532.81, "PBEsol": 533.15}}, "standard_deviation_of_those_atoms'_levels_in_r²SCAN_eV": {"Y": 0.16, "O": 0.09}, "electronic_permittivity_in_the_slab's_middle_in_r²SCAN": 3.9, "change_of_the_vacuum_level_from_the_clean_face's_in_r²SCAN_eV": 0.31}, "lines": [{"line": "In 3d5/2", "atom": "In1", "which_is": "In in C2H6In, bonded to 2 C, and to 2 O of the surface", "atoms_like_it_with_itself": 1, "bond_lengths_ang": {"C": [2.17, 2.18], "surface O": [2.21, 2.23]}, "height_over_the_clean_face's_outermost_heavy_atom_ang": 1.3, "binding_energy_eV": {"r²SCAN": 448.4, "HSE06": 448.41, "PBEsol": 448.38}, "shifts": [{"from": "free InMe3's In bonded to 3 C", "eV": {"r²SCAN": -2.09, "HSE06": -2.08, "PBEsol": -2.13}, "initial-state_part_in_r²SCAN_eV": -0.9, "final-state_part_in_r²SCAN_eV": -1.19}], "in_r²SCAN": {"bader_charge_without_and_with_the_hole_e": [1.39, 1.76], "species'_gain_of_bader_electrons_with_the_hole": 0.29, "correction_for_the_hole's_images_already_included_eV": 1.92}}, {"line": "C 1s", "atom": "C2", "which_is": "C in C2H6In, bonded to 3 H and In", "atoms_like_it_with_itself": 1, "bond_lengths_ang": {"H": [1.09, 1.09, 1.09], "In": [2.17]}, "height_over_the_clean_face's_outermost_heavy_atom_ang": 2.2, "binding_energy_eV": {"r²SCAN": 287.68, "HSE06": 287.72, "PBEsol": 287.78}, "shifts": [{"from": "free InMe3's C bonded to 3 H and In", "eV": {"r²SCAN": -1.67, "HSE06": -1.67, "PBEsol": -1.69}, "initial-state_part_in_r²SCAN_eV": -0.65, "final-state_part_in_r²SCAN_eV": -1.02}], "in_r²SCAN": {"bader_charge_without_and_with_the_hole_e": [-0.41, -1.21], "species'_gain_of_bader_electrons_with_the_hole": 0.18, "correction_for_the_hole's_images_already_included_eV": 2.02}}, {"line": "C 1s", "atom": "C3", "which_is": "C in C2H6In, bonded to 3 H and In", "atoms_like_it_with_itself": 1, "bond_lengths_ang": {"H": [1.09, 1.09, 1.09], "In": [2.18]}, "height_over_the_clean_face's_outermost_heavy_atom_ang": 2.5, "binding_energy_eV": {"r²SCAN": 288.19, "HSE06": 288.25, "PBEsol": 288.29}, "shifts": [{"from": "free InMe3's C bonded to 3 H and In", "eV": {"r²SCAN": -1.16, "HSE06": -1.14, "PBEsol": -1.18}, "initial-state_part_in_r²SCAN_eV": -0.14, "final-state_part_in_r²SCAN_eV": -1.02}], "in_r²SCAN": {"bader_charge_without_and_with_the_hole_e": [-0.43, -1.19], "species'_gain_of_bader_electrons_with_the_hole": 0.18, "correction_for_the_hole's_images_already_included_eV": 2.03}}, {"line": "O 1s", "atom": "O4", "which_is": "surface O bonded to 3 Y, and to In of the species", "atoms_like_it_with_itself": 2, "bond_lengths_ang": {"Y": [2.3, 2.31, 2.56], "species In": [2.21]}, "height_over_the_clean_face's_outermost_heavy_atom_ang": -0.2, "binding_energy_eV": {"r²SCAN": 533.15, "HSE06": 533.09, "PBEsol": 533.35}, "shifts": [{"from": "the substrate's own line", "eV": {"r²SCAN": 0.26, "HSE06": 0.28, "PBEsol": 0.2}, "initial-state_part_in_r²SCAN_eV": 0.3, "final-state_part_in_r²SCAN_eV": -0.04}], "in_r²SCAN": {"bader_charge_without_and_with_the_hole_e": [-1.42, -0.85], "range_of_the_like_atoms'_initial-state_shifts_from_this_one_eV": [0.0, 0.07], "correction_for_the_hole's_images_already_included_eV": 1.78}}], "agreement_of_the_functionals": {"shifts_whose_sign_they_agree_on": 4, "shifts_whose_sign_they_disagree_on": 0, "their_mean_span": "0.05 eV, or 4% of the shifts' mean size"}, "clean_face's_top_atoms'_binding_energies_in_r²SCAN_eV": ["O bonded to H and 3 Y, 0.0 Å deep: 535.30", "O bonded to H and 3 Y, 0.1 Å deep: 535.96", "O bonded to 3 Y, 0.6 Å deep: 532.53", "O bonded to 4 Y, 1.8 Å deep: 532.79"], "structure": {"about": "In Å, with z along the outward normal. The atoms with lines are numbered, and the rest of the species and the slab's nearest atoms follow.", "cell_ang": [[14.966, 0.0, 0.0], [-7.483, 12.961, 0.0], [0.0, 0.0, 24.0]], "atoms": ["In1 0.00 0.00 0.00", "C2 -1.83 -0.76 0.87", "C3 1.77 0.56 1.15", "O4 -0.65 1.50 -1.49", "H 2.70 0.16 0.74", "H 1.66 0.15 2.16", "H 1.86 1.64 1.25", "H -1.84 -0.63 1.96", "H -2.67 -0.23 0.43", "H -1.93 -1.82 0.63", "H 2.84 1.91 -0.54", "O 0.72 -1.36 -1.62", "Y 0.91 2.69 -2.68", "Y -0.95 -0.29 -2.92", "Y -2.64 2.85 -2.37", "H -4.54 1.53 -0.37", "O 2.79 1.81 -1.50", "H 4.69 -1.45 -0.37", "O -2.48 -1.65 -2.24", "O 1.13 0.72 -3.71", "O -2.77 0.93 -3.51", "O -0.84 3.61 -3.65", "O -4.49 1.68 -1.32", "O 4.54 -1.47 -1.31", "Y 2.69 -0.42 -2.43"]}, "run_times": ["the ground state of a slab in VASP, in PBEsol and then r²SCAN and then HSE06, with its answer to a field (146 atoms): 5,525 s on 16 vCPUs (AMD EPYC).", "a core hole of a slab in VASP, in PBEsol and then r²SCAN and then HSE06, 4 runs (146 atoms): 2,265 to 4,779 s each on 16 vCPUs (AMD EPYC, Intel Xeon)."]}